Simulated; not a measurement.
{"title": "A matched pair for the selective deposition of Ru: Ru(EtCp)₂, with aniline as the inhibitor, on Ru(0001) and on chlorinated HfO₂", "precursor": "Ru(EtCp)₂ [bis(ethylcyclopentadienyl)ruthenium]", "inhibitor": "aniline", "co-reactant": "H₂ [hydrogen]", "series": ["Selective deposition: Ru(EtCp)₂ [bis(ethylcyclopentadienyl)ruthenium], after aniline, on two surfaces. The first is bare Ru(0001), and the second is each member in turn"], "method": "Plane-wave PAW DFT, on periodic slabs. Learned potentials quenched any glass and proposed the poses and paths, and r²SCAN+rVV10 refined the lowest, so it gives the structures, bond lengths and charges. The other functionals' energies are single points on those structures, with hybrids only where the slab has a gap. A lower pose or path may exist, and only a few sorts of first reaction were searched. On a layer those were up to three sorts at what is left of the surface, and one attack on the inhibitor.", "known_errors": "Such calculations failed our test of whether they predict a measured selectivity. A kinetic rule, which we fixed beforehand, turned their energies into a call of growth on one surface, on the other, or with no selectivity. It was right for 22 of 50 published cases (44%), where always saying “no selectivity” is right for 25. Of the 25 selective cases it got 6 and had 3 backwards, and it called 9 of the other 25 selective. Where all the functionals agreed it was right for 19 of 38. On 24 further cases it got 11, as does that same guess. This tests the slabs, the energies and that rule together, and says nothing of any one energy's accuracy. The simpler comparisons of rates that are given here weren't tested themselves, and neither they nor the methods' agreement should be read as a forecast of whether or where a film grows. Each surface is one small, ideal patch, which is taken to stay as it is. A rate is that of the most reactive site that was found, however scarce, so a face with few such sites can seem as reactive as one with many. Steps, grain boundaries, dirt, later reactions, the precursor's decomposition in the gas and the growth of nuclei are left out, so a ratio of first steps' rates isn't a film's selectivity. This method's transition states missed our check against measurements: r²SCAN+rVV10 put 18 of 19, mostly of small molecules on silicon and metals, lower against the gas than experiments do, and was off by 0.38 eV on average (76% of their mean size, or 3.7 decades in a rate at 250 °C), and rev-vdW-DF2 by 0.30 eV (59%). A second check judged r²SCAN+rVV10's mean errors by pass marks that we fixed beforehand. Its measurements are mostly of small molecules, and its desorptions mostly of weakly bound ones, near 200 K. The 55 free-energy barriers to desorption from metals were 22% off, mostly too high, which passes, but is no better than guessing one value for all (rev-vdW-DF2 was 30% off, mostly too low, and misses). Without Au and Ag r²SCAN+rVV10's error is 32%, which would miss. The 31 on bare oxides and graphite were 18% off, which passes (rev-vdW-DF2 was 29% off, and misses). The 20 prefactors of desorption were 1.5 decades off, mostly too high, which only just passes, but is no better than guessing one value for all. The 16 free-energy barriers to a first reaction on metals were 26% off, mostly too low, which misses (rev-vdW-DF2 was 26% off, mostly too low, and misses). The 14 free-energy barriers to a layer's decomposition on metals were 51% off, mostly too high, which misses, and is no better than guessing one value for all (rev-vdW-DF2 was 50% off, and misses). The worst was four times too high, in a perfect layer that left its fragments no free site, and 3 more layers gave no value. The 10 chances that a precursor reacts at a collision were 4.2 decades off, too high in 8, which misses, and is no better than guessing one value for all (rev-vdW-DF2 was 4.0 decades off, too high in 8, and misses). About half of those references are our estimates from the dose that saturates a face, whereas the calculation is for its best site. The 12 chances that H₂ or CH₄ reacts at a collision with a metal were 1.6 decades off, too high in 12, which passes (rev-vdW-DF2 was 1.0 decades off, too high in 10, and passes). The 43 full layers' densities were 27% off, which misses. On metals the outcome was right for 42 of 43 molecules that react on heating, and 18 of 27 that leave whole, which misses. Another 5 of its slowest cases hadn't ended. No rate was checked for a precursor of Mo, Ru or Hf, on a native oxide, or for any precursor on a layer.", "definitions": "Energies are electronic ones, in eV, with no zero-point term. A binding energy, a top and a reaction energy count from the surface and the molecule apart, and are negative where they lie lower. A reaction's top is its highest saddle, or what stands in for one, and its products may lie higher still. Its barrier is that top above the whole molecule's bound state, as it's given. No barrier was searched between that state and the gas or a path's start, so the desorption barrier is taken as the binding's size. A reaction's values are those of the site where its path was followed, and its product may lie lower at another. A table of the fastest reaction's rates takes each method's own fastest at each temperature. But on a layer each reaction's way in from the gas was followed too, and gives the top where it's the harder step. A layer's loss counts from the intact layer, with any co-reactant apart. It's that of one of the better-held molecules, so a weaker one may go sooner, and the last ones later. A method that has no value for it is given r²SCAN+rVV10's in the fates. Those and the uptakes are a freshly dosed layer's, before any co-reactant. A star marks what is bound to the surface, and ·H a molecule or ligand that has taken up a hydrogen.", "rates": {"about": "Rates are by transition-state theory, from each named method's energies on r²SCAN+rVV10's structures, with a value for each temperature. The spread is the range of the methods' logarithms. rev-vdW-DF2 and optB88-vdW are close kin, so their agreement shows little. Gases are ideal, with their translation, rigid rotation, symmetry number and spin. Calculated vibrations are r²SCAN+rVV10's harmonic ones, of the whole molecule and of the surface's light atoms that it engages. A small imaginary one counts as real, and any under 50 cm⁻¹ is raised to that. Estimated vibrations come from a rule of ours, which turns a gas's rigid motions into soft vibrations and is fitted to calculated ones, so their prefactors are only typical ones. On 919 calculated states, most of them outside that fit, it misses the free energy's thermal part by 12% on average (about 13-fold in a rate at 280 °C), and by far more with bulky ligands, so it's shifted to match a like calculated state where there is one. For a bulky precursor that is bonded or reacting on an insulator's layer, that shift instead comes from fits of ours to how tightly its structure is held, made on about 4,000 calculated states. With each face left out in turn, they miss those states' thermal part by 5% on average (about threefold in a rate at 250 °C). They're less sure in the most crowded states, and at a top that is no saddle. On a conductor's layer the same fits are used, and are less sure, since they were made on insulators. They're corrected there by half of their mean miss on the clean face, for that precursor or else for others. Every site is taken to cover 0.2 nm², to match the calculated one, to ignore its neighbours and to trap each molecule that strikes it while it's empty. Desorption follows from that by detailed balance. “At once” marks a constant over kT/h, about 10¹³ s⁻¹, where this theory fails and no spread is given. A reaction's rate is how fast an unreacted site is converted for good, if that were its only reaction. A product can fall back until its by-product leaves, or until a further step uses it up, which is assumed to take a second. Only the time that a site spends unreacted is counted, so a rate can exceed that step's. A layer's group that leaves as a molecule counts as lost only once it's in the gas. An H atom that splits off an arriving molecule on a metal is assumed not to return. The rate includes the wait for a molecule, so it can't exceed the collisions, and methods that all reach that limit may still differ on the barrier. Tunnelling, other conformers and a weakly bound molecule's free gliding are left out, so the spread isn't the whole error. These are single steps on an ideal face, and not rates of growth.", "celsius": [150, 250, 350], "pressures_Pa": {"precursor": 10, "inhibitor": 100, "co-reactant": 100}}, "surfaces": {"Ru(0001)": {"is": "bare Ru(0001)", "work_function_eV": {"r²SCAN+rVV10": 5.15}}, "chlorinated HfO₂": {"is": "chlorinated monoclinic HfO₂(-111), with 2.3 terminal Cl and 6.9 bridging Cl per nm²", "note": "Its Cl are crowded, as close as about 3 Å, so taking one off also releases strain.", "slab's_band_edges_from_the_vacuum_eV": {"r²SCAN+rVV10": {"highest_filled": -7.85, "lowest_empty": -4.2}, "HSE06-D3(BJ)": {"highest_filled": -8.45, "lowest_empty": -3.81}}}}, "precursor_on_the_clean_surfaces": {"Ru(0001)": {"cell": "1.01 nm², 64 atoms before the gas, 3×3 k-points and 510 eV", "doubts": ["Some of these results are doubtful; see the notes after them."], "whole_molecule": {"held_by": "3 bonds between its Ru and the face's Ru and 5 bonds between its C and the face's Ru", "shortest_distances_Å": {"its Ru to the face's Ru": 2.56, "its C to the face's Ru": 2.14}, "its_most_stretched_bond": "Ru–C, by 114%", "bader_charge_of_the_bound_molecule_e": -0.38, "binding_energy_eV": {"r²SCAN+rVV10": -3.15, "rev-vdW-DF2": -2.7, "optB88-vdW": -2.62, "spread": "0.53 eV (17%)"}, "vibrations": "calculated", "desorption": {"log10_prefactor_per_second_at_250_C": 18.1, "log10_rate_constant_per_second": {"r²SCAN+rVV10": [-20.3, -13.0, -8.0], "rev-vdW-DF2": [-15.0, -8.6, -4.3], "optB88-vdW": [-14.0, -7.9, -3.7], "spread": [6.3, 5.1, 4.3]}}}, "fastest_reaction_by_r²SCAN+rVV10_at_250_C": {"equation": "Ru(EtCp)₂ → C₁₄H₁₇Ru* + H*, by C–H scission", "doubts": ["Its top is the highest structure on the lowest way through all that DFT's search calculated, and may be no true saddle.", "Some of these results are doubtful; see the notes after them."], "sort": "scission of one of its C–H bonds", "lengths_at_its_top_Å": {"C–H, parting": 1.44}, "bader_charge_of_the_gas's_atoms_at_its_end_e": -0.59, "barrier_eV": {"r²SCAN+rVV10": 0.21, "rev-vdW-DF2": 0.18, "optB88-vdW": 0.22, "spread": "0.04 eV (19%)"}, "reaction_energy_eV": {"r²SCAN+rVV10": -3.94, "rev-vdW-DF2": -3.44, "optB88-vdW": -3.31, "spread": "0.63 eV (16%)"}, "vibrations": "calculated", "log10_prefactor_per_second_at_250_C": 13.0, "notes_on_the_results": {"doubts": ["An approximate top stands in for its transition state, so its rate is rough.", "On its path the molecule comes near its periodic image, so the values include that contact."]}}, "log10_rate_of_the_fastest_reaction_per_site_per_second": {"r²SCAN+rVV10": [4.2, 4.1, 4.1], "rev-vdW-DF2": [4.2, 4.1, 4.1], "optB88-vdW": [4.2, 4.1, 4.1], "spread": [0.0, 0.0, 0.0]}, "other_reactions": [{"equation": "Ru(EtCp)₂ → Ru(EtCp)* + EtCp*", "no_result": "DFT followed it, but its top, its product or its rate was unsound, so its values are left out. As calculated it wasn't clearly faster than those that are given, though it might be."}], "notes_on_the_results": {"doubts": ["The bound molecule comes within 2.3 Å of its periodic image, so its energy includes that contact.", "The bound molecule has a bond far longer than in the gas (Ru–C, by 114%), so it's only loosely called whole. Its binding, and the barriers that count from it, are those of a molecule that has already opened or partly come apart."]}}, "chlorinated HfO₂": {"cell": "1.31 nm², 120 atoms before the gas, 1×1 k-points and 540 eV", "whole_molecule": {"held_by": "no bond or hydrogen bond, going by distances", "shortest_distances_Å": {"its C to the face's Cl": 3.13}, "bader_charge_of_the_bound_molecule_e": 0.01, "binding_energy_eV": {"r²SCAN+rVV10": -0.72, "rev-vdW-DF2": -0.63, "optB88-vdW": -0.88, "HSE06-D3(BJ)": -0.86, "spread": "0.25 eV (35%)"}, "vibrations": "calculated", "desorption": {"log10_prefactor_per_second_at_250_C": 17.4, "log10_rate_constant_per_second": {"r²SCAN+rVV10": [10.2, 11.6, 12.5], "rev-vdW-DF2": [11.2, 12.4, "at once"], "optB88-vdW": [8.3, 10.1, 11.2], "HSE06-D3(BJ)": [8.5, 10.2, 11.4], "spread": [2.9, 2.3, null]}}}, "reactions": "None was found, of the sorts that are searched."}}, "inhibitor_on_the_clean_surfaces": {"Ru(0001)": {"cell": "1.01 nm², 64 atoms before the gas, 3×3 k-points and 510 eV", "whole_molecule": {"held_by": "3 bonds between its C and the face's Ru and 1 bond between its N and the face's Ru", "shortest_distances_Å": {"its C to the face's Ru": 2.15, "its N to the face's Ru": 2.21}, "its_most_stretched_bond": "C–C, by 4%", "bader_charge_of_the_bound_molecule_e": -0.29, "binding_energy_eV": {"r²SCAN+rVV10": -3.48, "rev-vdW-DF2": -3.03, "optB88-vdW": -2.75, "spread": "0.73 eV (21%)"}, "vibrations": "calculated", "desorption": {"log10_prefactor_per_second_at_250_C": 19.0, "log10_rate_constant_per_second": {"r²SCAN+rVV10": [-22.2, -14.3, -8.9], "rev-vdW-DF2": [-16.8, -10.0, -5.3], "optB88-vdW": [-13.5, -7.2, -3.0], "spread": [8.7, 7.1, 5.9]}}}, "fastest_reaction_by_r²SCAN+rVV10_at_250_C": {"equation": "aniline → NHPh* + H*, by N–H scission", "doubts": ["Some of these results are doubtful; see the notes after them."], "sort": "scission of its N–H bond", "lengths_at_its_top_Å": {"N–H, parting": 1.45}, "bader_charge_of_the_gas's_atoms_at_its_end_e": -1.01, "barrier_eV": {"r²SCAN+rVV10": 0.95, "rev-vdW-DF2": 0.91, "optB88-vdW": 0.94, "spread": "0.04 eV (4%)"}, "top_eV": {"r²SCAN+rVV10": -2.53, "rev-vdW-DF2": -2.12, "optB88-vdW": -1.8, "spread": "0.73 eV (29%)"}, "reaction_energy_eV": {"r²SCAN+rVV10": -3.47, "rev-vdW-DF2": -3.03, "optB88-vdW": -2.73, "spread": "0.74 eV (21%)"}, "vibrations": "calculated and estimated", "log10_prefactor_per_second_at_250_C": 13.3, "notes_on_the_results": {"doubts": ["By r²SCAN+rVV10 at 250 °C its H could return within a second, so its rate holds only if that H is carried off.", "Its reaction energy is that of a lower form of the product, to which no way was calculated."]}}, "log10_rate_of_the_fastest_reaction_per_site_per_second": {"r²SCAN+rVV10": [4.1, 5.3, 5.3], "rev-vdW-DF2": [4.6, 5.3, 5.3], "optB88-vdW": [4.2, 5.3, 5.3], "spread": [0.5, 0.0, 0.0]}, "other_reactions": [{"equation": "aniline → C₆H₆N* + H*, by C–H scission", "r²SCAN+rVV10": {"top_eV": -2.55, "reaction_energy_eV": -3.14}}]}, "chlorinated HfO₂": {"cell": "1.31 nm², 120 atoms before the gas, 1×1 k-points and 540 eV", "whole_molecule": {"held_by": "no bond or hydrogen bond, going by distances", "shortest_distances_Å": {"its N to the face's Hf": 3.46}, "bader_charge_of_the_bound_molecule_e": 0.07, "binding_energy_eV": {"r²SCAN+rVV10": -0.66, "rev-vdW-DF2": -0.6, "optB88-vdW": -0.76, "HSE06-D3(BJ)": -0.76, "ωB97M-V": -0.73, "spread": "0.16 eV (24%)"}, "vibrations": "calculated", "desorption": {"log10_prefactor_per_second_at_250_C": 17.1, "log10_rate_constant_per_second": {"r²SCAN+rVV10": [10.6, 11.9, 12.7], "rev-vdW-DF2": [11.4, 12.5, "at once"], "optB88-vdW": [9.5, 11.0, 11.9], "HSE06-D3(BJ)": [9.5, 11.0, 12.0], "ωB97M-V": [9.8, 11.2, 12.1], "spread": [1.9, 1.5, null]}}}, "fastest_reaction_by_r²SCAN+rVV10_at_250_C": {"equation": "Cl* + aniline → NHPh* + HCl", "doubts": ["Some of these results are doubtful; see the notes after them."], "sort": "condensation of its N–H with the face's Cl", "lengths_at_its_top_Å": {"H–N, parting": 1.07, "H–Cl, forming": 1.83, "N–Hf, forming": 2.38}, "barrier_eV": {"r²SCAN+rVV10": 1.52, "rev-vdW-DF2": 1.5, "optB88-vdW": 1.54, "HSE06-D3(BJ)": 1.44, "ωB97M-V": 1.54, "spread": "0.10 eV (7%)"}, "top_eV": {"r²SCAN+rVV10": 0.86, "rev-vdW-DF2": 0.91, "optB88-vdW": 0.79, "HSE06-D3(BJ)": 0.69, "ωB97M-V": 0.81, "spread": "0.22 eV (26%)"}, "reaction_energy_with_the_by_product_in_the_gas_eV": {"r²SCAN+rVV10": 0.86, "rev-vdW-DF2": 0.81, "optB88-vdW": 0.7, "HSE06-D3(BJ)": 0.78, "ωB97M-V": 0.79, "spread": "0.16 eV (19%)"}, "desorption_barrier_of_the_by_product_eV": {"r²SCAN+rVV10": 0.24, "rev-vdW-DF2": 0.2, "optB88-vdW": 0.26, "HSE06-D3(BJ)": 0.27, "ωB97M-V": 0.24, "spread": "0.07 eV (29%)"}, "vibrations": "calculated", "log10_prefactor_per_second_at_250_C": 11.3, "notes_on_the_results": {"doubts": ["Its saddle is very loose, or another motion's.", "A path with a saddle 0.12 eV lower was passed over, for its poorer product or its other stages."]}}, "log10_rate_of_the_fastest_reaction_per_site_per_second": {"r²SCAN+rVV10": [-11.7, -9.6, -8.1], "rev-vdW-DF2": [-12.2, -10.0, -8.5], "optB88-vdW": [-10.8, -8.9, -7.5], "HSE06-D3(BJ)": [-9.6, -7.9, -6.7], "ωB97M-V": [-11.1, -9.1, -7.7], "spread": [2.6, 2.1, 1.8]}}}, "inhibitor_layers": {"Ru(0001)": {"form": "a layer of C₆H₆N from aniline, held by N–Ru and C–Ru bonds (aniline → C₆H₆N* + ½ H₂)", "molecules_in_the_cell": 3, "molecules_per_nm2": 1.9, "height_Å": 2.6, "bonds_to_the_face": {"N–Ru": {"for_each_molecule": 1.0, "mean_Å": 2.14}, "C–Ru": {"for_each_molecule": 4.7, "mean_Å": 2.28}}, "share_of_the_face_hidden_from_above": 0.74, "widest_opening_from_above_Å": 3.6, "widest_opening_with_one_missing_Å": 6.8, "energy_of_adding_the_first_eV": {"r²SCAN+rVV10": -2.85, "rev-vdW-DF2": -2.47, "optB88-vdW": -2.26, "spread": "0.59 eV (21%)"}, "loss_by_H₂": {"equation": "C₆H₆N* + H₂ → aniline + H*", "doubts": ["Some of these results are doubtful; see the notes after them."], "top_eV": {"rev-vdW-DF2": -0.07, "optB88-vdW": 0.04}, "note": "In r²SCAN+rVV10 its top is crossed far faster than this, and the rate is set by the escape of what leaves.", "reaction_energy_with_the_by_product_adsorbed_eV": {"rev-vdW-DF2": -0.86, "optB88-vdW": -0.77}, "reaction_energy_with_the_by_product_in_the_gas_eV": {"r²SCAN+rVV10": 1.84, "rev-vdW-DF2": 1.58, "optB88-vdW": 1.45, "spread": "0.39 eV (21%)"}, "vibrations": "calculated", "log10_rate_per_molecule_per_second": {"r²SCAN+rVV10": [-14.5, -9.3, -6.3], "rev-vdW-DF2": [-10.7, -6.8, -4.2], "optB88-vdW": [-9.2, -5.6, -3.2], "spread": [5.3, 3.7, 3.1]}, "notes_on_the_results": {"doubts": ["The layer is crowded, in that its weakest molecule gains 0.5 eV less than a lone one in r²SCAN+rVV10. Any one molecule's loss can relieve that, so a fast loss may only thin the layer."]}}}, "chlorinated HfO₂": {"no_layer": "No layer was built, since by r²SCAN+rVV10 the whole molecule leaves within a second even at 100 °C, and no reaction that was found would leave a lasting product within an hour at 1 kPa and up to 400 °C."}}, "precursor_on_a_full_layer": {"Ru(0001)": {"cell": "1.57 nm², with 139 atoms in the slab and its layer, 2×2 k-points and a cutoff of 510 eV", "not_searched": ["No further reaction was searched, since in the learned potential the precursor reacts freely with the face itself."], "whole_molecule": {"held_by": "no bond or hydrogen bond, going by distances", "shortest_distances_Å": {"its H to the face's Ru": 2.76}, "height_of_its_Ru_above_the_undisturbed_layer's_highest_heavy_atom_Å": 3.2, "bader_charge_of_the_bound_molecule_e": -0.05, "binding_energy_eV": {"r²SCAN+rVV10": -1.04, "rev-vdW-DF2": -0.87, "optB88-vdW": -1.16, "spread": "0.29 eV (28%)"}, "vibrations": "estimated", "desorption": {"log10_prefactor_per_second_at_250_C": 18.2, "log10_rate_constant_per_second": {"r²SCAN+rVV10": [7.2, 9.3, 10.8], "rev-vdW-DF2": [9.2, 11.0, 12.1], "optB88-vdW": [5.8, 8.2, 9.8], "spread": [3.4, 2.8, 2.3]}}}, "fastest_reaction_by_r²SCAN+rVV10_at_250_C": {"equation": "Ru(EtCp)₂ → C₁₄H₁₇Ru* + H*, by C–H scission", "doubts": ["Some of these results are doubtful; see the notes after them."], "sort": "scission of one of its C–H bonds", "lengths_at_its_top_Å": {"C–H, parting": 1.45}, "barrier_eV": {"r²SCAN+rVV10": 0.27, "rev-vdW-DF2": 0.42, "optB88-vdW": 0.59, "spread": "0.32 eV (119%)"}, "top_eV": {"r²SCAN+rVV10": -0.77, "rev-vdW-DF2": -0.44, "optB88-vdW": -0.57, "spread": "0.33 eV (43%)"}, "reaction_energy_eV": {"r²SCAN+rVV10": -1.58, "rev-vdW-DF2": -1.19, "optB88-vdW": -1.29, "spread": "0.39 eV (25%)"}, "vibrations": "estimated", "log10_prefactor_per_second_at_250_C": 12.8, "notes_on_the_results": {"doubts": ["By r²SCAN+rVV10 at 250 °C its H could return within a second, so its rate holds only if that H is carried off."]}}, "log10_rate_of_the_fastest_reaction_per_site_per_second": {"r²SCAN+rVV10": [4.2, 4.1, 4.1], "rev-vdW-DF2": [4.1, 3.7, 3.0], "optB88-vdW": [4.2, 4.1, 3.8], "spread": [0.1, 0.4, 1.1]}}}, "precursor_on_a_layer_with_one_molecule_missing": {"Ru(0001)": {"cell": "1.57 nm², with 126 atoms in the slab and its layer, 2×2 k-points and a cutoff of 510 eV", "not_searched": ["No further reaction was searched, since in the learned potential the precursor reacts freely with the face itself."], "whole_molecule": {"held_by": "bonding of its Ru to the face's Ru and bonding of its C to the face's Ru", "shortest_distances_Å": {"its C to the face's Ru": 2.17, "its Ru to the face's Ru": 2.52}, "height_of_its_Ru_above_the_undisturbed_layer's_highest_heavy_atom_Å": 0.0, "bader_charge_of_the_bound_molecule_e": -0.59, "binding_energy_eV": {"r²SCAN+rVV10": -1.99, "rev-vdW-DF2": -1.62, "optB88-vdW": -1.64, "spread": "0.37 eV (19%)"}, "vibrations": "estimated", "desorption": {"log10_prefactor_per_second_at_250_C": 19.0, "log10_rate_constant_per_second": {"r²SCAN+rVV10": [-4.4, 0.1, 3.1], "rev-vdW-DF2": [0.0, 3.7, 6.1], "optB88-vdW": [-0.2, 3.5, 6.0], "spread": [4.4, 3.6, 3.0]}}}, "fastest_reaction_by_r²SCAN+rVV10_at_250_C": {"equation": "Ru(EtCp)₂ → C₁₄H₁₇Ru* + H*, by C–H scission", "sort": "scission of one of its C–H bonds", "lengths_at_its_top_Å": {"C–H, parting": 1.45}, "barrier_eV": {"r²SCAN+rVV10": 0.37, "rev-vdW-DF2": 0.4, "optB88-vdW": 0.53, "spread": "0.16 eV (43%)"}, "top_eV": {"r²SCAN+rVV10": -1.63, "rev-vdW-DF2": -1.22, "optB88-vdW": -1.11, "spread": "0.52 eV (32%)"}, "reaction_energy_eV": {"r²SCAN+rVV10": -2.4, "rev-vdW-DF2": -1.94, "optB88-vdW": -1.83, "spread": "0.57 eV (24%)"}, "vibrations": "estimated", "log10_prefactor_per_second_at_250_C": 12.6}, "log10_rate_of_the_fastest_reaction_per_site_per_second": {"r²SCAN+rVV10": [4.2, 4.1, 4.1], "rev-vdW-DF2": [4.2, 4.1, 4.1], "optB88-vdW": [4.2, 4.1, 4.1], "spread": [0.0, 0.0, 0.0]}}}, "comparison": {"about": "These are calculated steps on ideal slabs, and no forecast of whether or where a film grows, even where the methods agree. A rule that we built on such steps called 22 of 50 published cases of selective deposition rightly (44%), where always saying “no selectivity” gets 25. What follows comes from the same states as the rates above. The precursor's uptake is how often an empty site gains it for at least a second. Where the bound molecule stays that long, every collision is assumed to count, less any that a calculated saddle before that state turns back. Otherwise it's the collisions times the chance of its likeliest reaction that leaves its central atom there. It has a range where a product can fall back or carry that atom off, or where the whole molecule, if it ignored its neighbours, would fill most sites but leaves within a second, as the further step that uses that state up takes a second or no time. Where r²SCAN+rVV10 has a by-product leave within that second, its calculated exit is the further step, and gives no range. By our own criterion the inhibitor stays where a lone molecule takes the layer's form within 100 s at 100 Pa, and then can't return to the gas within a second. A form that loses an H to a metal, or an acidic one to a bare metallic nitride's N or a metal's adsorbed O (whose hop to the metal is assumed), stays instead unless it's over 0.2 eV uphill in free energy, with that H adsorbed or gone as H₂ at 0.1 Pa, and always where we lack the H's energy. The layer is then taken to be complete, unless heat removes one of its molecules, or takes one over the top of a scission on a metal (other than a β hydrogen's), within a second, which may only thin it, and the precursor then has no rate. Nor has it where a form that wouldn't last crosses such a top, or loses one of two fragments other than H, sooner than it returns to the gas. Otherwise, where no form stays the surface is taken to be clean, though a few molecules may still break there, and where only another form does, whose layer wasn't calculated, the precursor has no rate. A layer is full by our own cut-off on what a further molecule gains, and a missing molecule's site is as it was before the inhibitor came. Further bonds, cross-links and reactions of a molecule's leftover ligands are left out, and only a few sorts of loss were searched. A form that has given off a by-product is assumed not to return, though on a hydroxylated oxide it might, by taking a neighbouring OH's proton.", "the_inhibitor's_fate": {"Ru(0001)": {"note": "These leave out its decomposition, which has no calculated rate.", "r²SCAN+rVV10": ["stays unless it decomposes", "stays unless it decomposes", "stays unless it decomposes"], "rev-vdW-DF2": ["stays unless it decomposes", "stays unless it decomposes", "stays unless it decomposes"], "optB88-vdW": ["stays unless it decomposes", "stays unless it decomposes", "stays unless it decomposes"]}, "chlorinated HfO₂": {"r²SCAN+rVV10": ["reacts too slowly to stay", "reacts too slowly to stay", "reacts too slowly to stay"], "rev-vdW-DF2": ["reacts too slowly to stay", "reacts too slowly to stay", "reacts too slowly to stay"], "optB88-vdW": ["reacts too slowly to stay", "reacts too slowly to stay", "reacts too slowly to stay"], "HSE06-D3(BJ)": ["reacts too slowly to stay", "reacts too slowly to stay", "reacts too slowly to stay"], "ωB97M-V": ["reacts too slowly to stay", "reacts too slowly to stay", "reacts too slowly to stay"]}}, "at_250_C": {"the inhibitor": "By r²SCAN+rVV10, on Ru(0001) the inhibitor stays unless it decomposes, and on chlorinated HfO₂ it reacts too slowly to stay. On Ru(0001) one more molecule would still lower the free energy, by about 0.2 eV, so a real layer may be denser, and may block better. On Ru(0001) no rate is given for the layer's loss by heat. The film's own surface is like Ru(0001), so in this model further doses of the inhibitor would fare on the film as they do there.", "without the inhibitor": "By r²SCAN+rVV10, on Ru(0001) the precursor binds by 3.2 eV and stays, and is assumed to be taken up at every collision, which is an upper limit, as any barrier on its way in is left out. On Ru(0001) its bound state already has a bond far longer than in the gas, and so is partly reacted. On chlorinated HfO₂ the precursor soon desorbs, and has no reaction, as far as our few DFT runs show, that leaves its central atom there."}}, "run_times": {"about": "Measured hours of all the calculations that this pair draws on, most of which other records share. A card is a GPU.", "programs": ["dft", "dft", "PET-MAD-S 1.6.0", "simple-dftd3 1.7"], "r²SCAN+rVV10": {"core_hours": 1605.23, "card_hours": 0.26}, "rev-vdW-DF2": {"core_hours": 145.38}, "optB88-vdW": {"core_hours": 153.1}, "HSE06-D3(BJ)": {"core_hours": 31.54}, "ωB97M-V": {"core_hours": 231.85}, "searches, and other runs": {"core_hours": 345.82, "card_hours": 0.14}}}